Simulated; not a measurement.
{"formula": "SrCu2GeS4", "space_group": "P3_221", "property": "point defect", "of": {"defect": "Cr on Cu's site"}, "method": {"name": "r²SCAN supercell at one k-point, searched from several starting structures in PBEsol, corrected for its size, and set against HSE06's band edges", "program": "VASP 6.6.1, with our DFT code for the band edges and the permittivity, and pydefect 0.10.1 for the correction", "known_error": "Twenty-nine levels of Ti to Cu, nearly all in tetrahedral semiconductors, were 0.2 eV from measured ones on average, but both in gaps of over 3.5 eV were 0.8 too high; formation energies were 0.5 eV off for Schottky and Frenkel pairs, nearly all in halides, and a like calculation of neutral oxygen vacancies was 0.8 eV off."}, "notes": ["Where Cr has a partly filled d or f shell, its levels are less sure, since r²SCAN misplaces such a shell.", "The remaining notes are on the crystal's structure and ground state.", "r²SCAN puts Cu's and Ag's filled d levels too high, so such a compound's gap is typically 0.6 to 1.1 eV too narrow, and can close."], "caution": "Some of these results are doubtful; see the notes after them.", "values": {"host_band_gap_eV": 2.39, "stable_charges": [1, 0], "transition_levels": [{"charges": "+1/0", "above_valence_band_eV": 1.03, "below_conduction_band_eV": 1.35}], "formation_energy_with_fermi_level_at_valence_band_top_eV": {"+2": 0.95, "+1": 0.58, "0": 1.61, "-2": 6.59, "-3": 8.82}, "formation_energy_with_fermi_level_in_mid_gap_eV": 1.61, "growth_for_these_energies": {"favours_the_defect": "most", "chemical_potentials_from_elements_at_0_K_eV": {"Cr": -1.49, "Cu": -0.12}, "in_equilibrium_with": ["elemental Ge", "solid SrS from the Materials Project", "solid Sr₂GeS₄ from the Materials Project", "solid Cu₃Cr₈GeS₁₆ (structure by analogy)"]}, "unpaired_electrons": {"+1": 4, "0": 5}, "capture_of_a_carrier": {"charge_before": 1, "captures": "electron", "zero_phonon_line_eV": 1.35, "relaxation_energy_eV": 0.25, "mean_phonon_energy_meV": 28, "huang_rhys_factor": 8.8, "classical_barrier_to_nonradiative_capture_eV": 1.24, "emission_peak_if_radiative_eV": 1.11, "emission_width_at_300_K_eV": 0.28}}, "structure": {"cell": {"a": 6.138, "c": 15.208}, "sites": [["Sr", "3a", 0.4454, 0, "2/3"], ["Cu", "6c", 0.0752, 0.4237, 0.5782], ["Ge", "3b", 0.2854, 0, "1/6"], ["S", "6c", 0.0371, 0.5277, 0.948], ["S", "6c", 0.1022, 0.7674, 0.5022]], "relaxed_in": "r²SCAN", "starting_structure": "a measured one from the Crystallography Open Database"}, "ground_state": {"method": "r²SCAN", "program": "our DFT code", "energy_above_hull_meV_per_atom": 0, "magnetic_order": "none"}, "notes_on_the_results": {"notes": ["Charges from +3 to −3 were calculated, in a supercell of 72 atoms whose images lie 10.6 Å apart. There, at one mean-value k-point, away from Γ, VASP relaxed 44 defect structures with PBEsol, and then, with r²SCAN, the best at each charge that the defect held. A relaxation stops, often at its first step in the second functional, once it is predicted to gain under 4 meV more in the first or 8 meV in the second, and that gain is counted. One that runs out of steps may have up to 50 meV left. The size correction (after Kumagai and Oba) uses a static permittivity of 10.7 to 11.0 by axis. Of two sites it is on the one that is lowest at a charge of +3, by 0.01 eV in PBEsol. Its other charges were started only there, and on another site its levels may differ.", "Aligned by the mean electrostatic potential, HSE06's valence-band top lies 0.65 eV below r²SCAN's, and its conduction-band bottom 0.19 eV above r²SCAN's, whose gap is 1.54 eV with the supercell's settings. Unless it is said below, a deep level stays put while those edges move, so its depth changes by that edge's shift.", "No negative state was found to be stable in the gap (though the crossing (0/−3) lies only 0.02 eV inside the conduction band).", "At a charge of +1, with four unpaired electrons and 94% of the atoms' spin on one Cr, it has 4 S at 2.34 to 2.48 Å, where Cu had 4 S at 2.29 to 2.34 Å. At a charge of 0, with five unpaired electrons and 92% of the atoms' spin on one Cr, it has 4 S at 2.37 to 2.45 Å, where Cu had 4 S at 2.29 to 2.34 Å.", "At a charge of +1 the defect can capture an electron from the conduction-band bottom, which frees 1.35 eV. The atoms then move, by 2.9 amu^½ Å in mass-weighted distance, and give 0.25 eV to phonons, so the emission peaks at 1.11 eV. Of that relaxation, 0.08 eV is the correction for the cell's size, mostly for the ions' polarisation beyond it. The motion and its forces are only those within the cell. By the forces that set off that motion, the phonons' mean energy is 28 meV, and so the Huang–Rhys factor is 8.8. That makes the band 0.20 eV wide at half its height in the cold, and 0.28 eV at 300 K. The two states' parabolas cross 1.2 eV up, which is the classical barrier to capture without light. Any error in HSE06's gap passes into these energies. Stiff modes rule the phonons' mean energy, so the Huang–Rhys factor is a lower bound. This isn't the light of a transition within Cr's own d or f shells, which wasn't calculated. In our tests in GaN, this method's emission peaks were 0.15 to 0.9 eV too low.", "These numbers aren't settled, and are only for information. With the Fermi level at the valence-band top, the formation energy came out at 4.18 eV at a charge of −1.", "With the Fermi level at the valence-band top, the formation energy is 3.16 eV at a charge of +3. By these runs that charge is never stable, and in a larger cell the defect may not keep it.", "At a charge of +2 and −2, where it isn't stable, the last carriers may be the band's own, which only so small a cell holds near the defect. Only the nearest neighbours are listed, so longer bonds may be left out.", "The remaining notes are on the crystal's structure and ground state.", "The crystal's relaxation began in space group P3_2 with 24 atoms in the primitive cell, and ended within 0.03 Å of the higher symmetry of space group P3_221.", "An estimate puts this formula's other structure higher. It rests on a stored DFT result in ABINIT's r²SCAN, shifted by a fit to the scale of our DFT code's r²SCAN. Only the shift depends on a structure that a learned potential relaxed."]}, "run_times": {"this_property": ["Our DFT code, r²SCAN single point, 2 runs (24 atoms): 23 s (72 k-points) and 28 s (32 k-points) on 4 vCPUs.", "Our DFT code, HSE06 single point with band energies (24 atoms, 32 k-points, bands at 4 k-points): 4.4 min on 16 vCPUs (AMD EPYC).", "Our DFT code, r²SCAN single point with band energies (24 atoms, 50 k-points, bands at 4 k-points): 16 s on 16 vCPUs (AMD EPYC).", "Our DFT code, r²SCAN DFPT Γ-point phonons, permittivity and Born charges with their ground state (24 atoms, 36 k-points, further k-points of its own for the field's response): 4.0 min on 16 vCPUs (Intel Xeon).", "pydefect, finite-size charge corrections, 50 runs: 2 to 4 s each on 4 vCPUs, summing to 2.2 min.", "Its runs, timed or not, include those on the perfect crystal, and any on an element, but not those behind its hull of competing phases."]}}